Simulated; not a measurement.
{"formula": "Ni2Co3O8", "space_group": "P-1", "property": "phonon spectrum", "method": {"name": "harmonic phonons by finite displacements in r²SCAN+U", "program": "The DFT code for the forces and phonopy 4.13 for the interpolation, with our own scripts for the force constants and sums", "known_error": "In our tests on crystals that r²SCAN makes magnetic metals, the highest optical frequency at Γ, without any longitudinal shift, was typically 4% from the measured one and at worst 19% (12 crystals), but it gave a stable ferromagnet (hcp Co) a large imaginary mode in two programs."}, "notes": ["The force constants are from frozen waves at 12 distinct wavevectors, on a superlattice that is at least 11 Å across.", "The k-mesh stands for a supercell 37 Å across, and not the 48 or more that we aim at in a metal, to keep within our limits on one calculation's memory and time.", "The electrons are smeared by 0.15 eV, which weakens any anomaly that comes from the Fermi surface.", "The sums over the modes are given whether or not the crystal survives to each temperature, and leave out anharmonicity, thermal expansion, the electrons' part and the spins' part.", "The k-points can move a metal's low modes far: in our tests a denser mesh raised one by half in one metal, and made a large imaginary one real in another.", "The spectrum is that of this magnetic state, and weak moments that the real metal lacks could hide an instability.", "An instability that the Fermi surface causes between the calculated wavevectors could be missed, as could a weak one to a uniform strain.", "The Debye temperature is that of a Debye spectrum with the same mean frequency, and can lie far from the usual one, which rests on the sound waves.", "The dispersion's lines are in the reciprocal axes of the conventional cell, and run from Γ up to the wave that doubles the primitive cell. A point with * is interpolated, which is least sure for the lowest branches, and can make a real mode imaginary.", "Wavevectors q are in the reciprocal axes of the conventional cell.", "The remaining notes are on the crystal's structure and ground state.", "The crystal's structure is within 0.1 Å of space group C2/m.", "r²SCAN+U can choose the wrong magnetic order, or give one to a crystal that really has none.", "With a U, an order of the d orbitals can distort a crystal far more than it really does."], "caution": "Some of these results are doubtful; see the notes after them.", "values": {"has_imaginary_modes": false, "highest_frequency_cm-1": 710, "optical_frequencies_at_gamma_cm-1": [149, 200, 212, 231, 240, 254, 302, 305, 312, 316, 342, 350, 411, 416, 438, 451, 455, 468, 505, 520, 522, 530, 535, 554, 564, 583, 584, 598, 600, 615, 617, 622, 624, 645, 690, 709], "frequencies_at_zone_boundary_cm-1": {"q = (1/2, 1/2, 1/2)": [68, 136, 173, 176, 186, 212, 218, 224, 238, 254, 283, 293, 302, 340, 354, 376, 427, 438, 462, 463, 494, 499, 502, 524, 541, 557, 560, 565, 568, 570, 592, 593, 612, 623, 630, 635, 658, 699, 707], "q = (0, 1/2, 1/2)": [72, 120, 161, 177, 182, 203, 232, 240, 259, 260, 272, 279, 316, 338, 358, 411, 411, 437, 450, 475, 497, 500, 516, 522, 524, 529, 564, 569, 576, 581, 584, 599, 613, 622, 630, 632, 645, 698, 708], "q = (0, 0, 1/2)": [130, 136, 137, 163, 171, 218, 245, 247, 259, 272, 290, 308, 313, 319, 368, 393, 397, 435, 448, 466, 490, 507, 516, 536, 546, 552, 560, 560, 568, 576, 598, 611, 613, 622, 627, 634, 647, 681, 704], "q = (0, 1/2, 0)": [132, 135, 136, 161, 162, 217, 250, 251, 256, 273, 301, 303, 309, 319, 366, 392, 400, 436, 447, 466, 480, 504, 520, 534, 542, 548, 558, 569, 578, 578, 589, 608, 616, 618, 620, 636, 646, 682, 704], "q = (1/2, 0, 0)": [135, 136, 138, 159, 184, 200, 235, 239, 264, 275, 295, 302, 312, 324, 360, 379, 397, 400, 469, 483, 491, 501, 516, 528, 541, 552, 556, 558, 563, 565, 584, 588, 595, 606, 648, 652, 654, 700, 708], "q = (1/2, 1/2, 0)": [136, 172, 172, 178, 182, 225, 233, 243, 245, 259, 290, 294, 322, 323, 343, 356, 402, 428, 469, 473, 482, 514, 528, 539, 545, 550, 559, 571, 575, 581, 584, 591, 599, 616, 623, 644, 660, 686, 702], "q = (1/2, 0, 1/2)": [143, 170, 175, 177, 180, 229, 232, 240, 245, 263, 286, 301, 314, 326, 341, 356, 404, 427, 464, 470, 486, 507, 530, 542, 549, 549, 563, 563, 568, 571, 588, 596, 598, 617, 620, 652, 656, 692, 702]}, "dispersion_cm-1": {"(ζ, 0, 0)": {"ζ = 0": [0, 0, 0, 149, 200, 212, 231, 240, 254, 303, 305, 312, 316, 342, 350, 411, 416, 438, 451, 455, 468, 505, 520, 522, 530, 535, 554, 564, 583, 585, 598, 600, 615, 617, 622, 624, 645, 690, 709], "ζ = 1/4*": [66, 76, 125, 168, 197, 202, 229, 245, 252, 263, 303, 318, 328, 342, 345, 387, 407, 418, 464, 472, 481, 508, 515, 528, 529, 541, 553, 564, 575, 581, 586, 596, 598, 610, 634, 642, 652, 695, 709], "ζ = 1/2": [135, 136, 138, 159, 184, 200, 235, 239, 264, 275, 295, 302, 312, 324, 360, 379, 397, 400, 469, 483, 491, 501, 516, 528, 541, 552, 556, 558, 563, 565, 584, 588, 595, 606, 648, 652, 654, 700, 708]}, "(0, ζ, 0)": {"ζ = 0": [0, 0, 0, 149, 200, 212, 231, 240, 254, 303, 305, 312, 316, 342, 350, 411, 416, 438, 451, 455, 468, 505, 520, 522, 530, 535, 554, 564, 583, 585, 598, 600, 615, 617, 622, 624, 645, 690, 709], "ζ = 1/4*": [62, 79, 134, 163, 190, 200, 225, 250, 258, 291, 303, 309, 314, 325, 366, 406, 410, 427, 453, 463, 469, 502, 518, 530, 535, 539, 562, 570, 574, 588, 591, 602, 611, 618, 623, 631, 647, 685, 707], "ζ = 1/2": [132, 135, 136, 161, 162, 217, 250, 251, 256, 273, 301, 303, 309, 319, 366, 392, 400, 436, 447, 466, 480, 504, 520, 534, 542, 548, 558, 569, 578, 578, 589, 608, 616, 618, 620, 636, 646, 682, 704]}, "(0, 0, ζ)": {"ζ = 0": [0, 0, 0, 149, 200, 212, 231, 240, 254, 303, 305, 312, 316, 342, 350, 411, 416, 438, 451, 455, 468, 505, 520, 522, 530, 535, 554, 564, 583, 585, 598, 600, 615, 617, 622, 624, 645, 690, 709], "ζ = 1/4*": [64, 79, 134, 167, 188, 204, 223, 246, 256, 287, 306, 315, 317, 322, 364, 406, 409, 430, 448, 462, 477, 505, 514, 530, 537, 548, 558, 562, 573, 585, 599, 604, 616, 620, 622, 629, 648, 684, 707], "ζ = 1/2": [130, 136, 137, 163, 171, 218, 245, 247, 259, 272, 290, 308, 313, 319, 368, 393, 397, 435, 448, 466, 490, 507, 516, 536, 546, 552, 560, 560, 568, 576, 598, 611, 613, 622, 627, 634, 647, 681, 704]}}, "density_of_states": {"bin_width_cm-1": 40, "percent_of_modes": [0, 1, 2, 4, 6, 7, 7, 6, 5, 4, 5, 6, 7, 10, 13, 9, 4, 5]}, "mean_frequency_cm-1": 431, "mean_frequency_by_element_cm-1": {"Ni": 245, "Co": 348, "O": 508}, "debye_temperature_of_the_mean_frequency_K": 827, "widest_gap_cm-1": 17, "branch_groups": [{"branches": 37, "range_cm-1": [0, 663], "kinetic_energy_percent": {"O": 60, "Co": 24, "Ni": 16}}, {"branches": 2, "range_cm-1": [680, 710], "kinetic_energy_percent": {"O": 88, "Co": 11}}], "zero_point_energy_meV_per_atom": 80.1, "vibrational_free_energy_meV_per_atom": {"50 K": 80, "100 K": 79, "200 K": 74, "298 K": 63, "600 K": -4, "1000 K": -148}, "vibrational_entropy_J_per_K_mol_atoms": {"50 K": 0.4, "100 K": 2.2, "200 K": 7.9, "298 K": 13.9, "600 K": 28.1, "1000 K": 40.1}, "isochoric_heat_capacity_J_per_K_mol_atoms": {"50 K": 1.1, "100 K": 4.7, "200 K": 12.4, "298 K": 17.3, "600 K": 22.6, "1000 K": 24.0}, "isochoric_specific_heat_at_298_K_J_per_g_K": 0.534, "mean_on_site_force_constant_N_per_m": {"Ni": 247, "Co": 509, "O": 262}, "rms_displacement_along_one_axis_at_298_K_Å": {"Ni": 0.062, "Co": 0.053, "O": 0.066}, "rms_displacement_along_one_axis_at_0_K_Å": {"Ni": 0.037, "Co": 0.033, "O": 0.049}, "rms_displacement_by_axis_at_298_K_Å": {"Ni": {"a": 0.07, "b": 0.06, "c": 0.061}, "Co": {"a": 0.052, "b": 0.057, "c": 0.057}, "O": {"a": 0.066, "b": 0.068, "c": 0.069}}}, "structure": {"cell": {"a": 4.807, "b": 5.372, "c": 5.382, "alpha": 62.53, "beta": 83.25, "gamma": 83.83}, "sites": [["Ni", "2i", 0.056, 0.2866, 0.2836], ["Co", "1a", 0, 0, 0], ["Co", "2i", 0.4982, 0.7467, 0.2505], ["O", "2i", 0.1521, 0.3514, 0.8912], ["O", "2i", 0.1519, 0.8923, 0.3499], ["O", "2i", 0.3586, 0.8986, 0.8932], ["O", "2i", 0.3665, 0.4053, 0.3929]], "relaxed_in": "r²SCAN+U (U = 2.4 eV on Ni and 2.3 eV on Co)", "starting_structure": "a calculated one from the Alexandria database"}, "ground_state": {"method": "r²SCAN+U", "program": "dft", "energy_above_hull_meV_per_atom": 99, "magnetic_order": "antiferromagnetic", "kind_of_order_is_decided_in_this_method": false}, "notes_on_the_results": {"notes": ["The zone's boundary is listed only where a wave doubles the cell. The softest mode there has 40% of its kinetic energy on Co, 32% on Ni and 28% on O.", "It's calculated as a metal, without LO–TO splitting, so if the real crystal has a gap, the top of each band of modes may be too low.", "The forces are those of its calculated antiferromagnetic order at 0 K.", "Its d or f orbitals are ordered, and how its modes split depends on which of their states the search found.", "The remaining notes are on the crystal's structure and ground state.", "The crystal's relaxation began in space group C2/m with 13 atoms in the primitive cell, and didn't keep that symmetry.", "The magnetic order is undecided, since the lowest states are too close to rank with confidence.", "The crystal comes out as a metal with its U, which suits insulators: a U favours moments, and an order of charges or orbitals that would open a gap can be missed."]}, "run_times": {"this_property": ["r²SCAN+U single point, 270 runs (spin-polarised): from 69 s (26 atoms, 192 k-points) to 11 min (52 atoms, 96 k-points) on 16 vCPUs, summing to 24 h.", "phonopy, phonon spectrum and thermal properties from given force constants (13 atoms): 4 s on 4 vCPUs (Intel Xeon).", "phonopy, phonon density of states from given force constants (13 atoms): 2 s on 4 vCPUs (Intel Xeon).", "phonopy, phonon dispersion from given force constants (13 atoms): 1 s on 4 vCPUs (Intel Xeon).", "Together these used 390 vCPU-hours."]}}